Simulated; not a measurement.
{"formula": "TiPd3", "space_group": "Pm-3m", "property": "electric field gradients and quadrupole couplings", "method": {"name": "r²SCAN", "program": "dft", "known_error": "In our tests on 74 crystals, 83 quadrupole couplings of various elements lay typically 10% from the measured ones, and within 25% four times in five, though small ones can be far off."}, "notes": ["The gradients are for atoms at rest. Vzz is the tensor's principal value of largest size.", "The remaining notes are on the crystal's structure and ground state.", "A real form can lie above another if it is made at high pressure or temperature. DFT can also misrank two forms, as r²SCAN puts rutile above anatase, and hcp Co above bcc."], "caution": "The crystal's structure or ground state is in some doubt; see the notes after the results.", "values": {"sites": {"Ti": {"Vzz_1e21_V_per_m2": 0.0}, "Pd": {"Vzz_1e21_V_per_m2": null}}}, "structure": {"cell": {"a": 3.893}, "sites": [["Ti", "1a", 0, 0, 0], ["Pd", "3c", 0, 0.5, 0.5]], "relaxed_in": "r²SCAN", "starting_structure": "a calculated one from the Materials Project"}, "ground_state": {"method": "r²SCAN", "program": "dft", "energy_above_hull_meV_per_atom": 9, "magnetic_order": "none"}, "notes_on_the_results": {"notes": ["In 10²¹ V/m², Vzz comes out as −8.14 (asymmetry 0.00) at Pd. That isn't given as a value, since it's what is left of large parts that cancel, on which our codes have disagreed.", "The remaining notes are on the crystal's structure and ground state.", "The crystal lies 9 meV per atom above another structure of this formula, one from the Materials Project in space group P6_3/mmc."]}, "run_times": {"this_property": ["r²SCAN single point with electric field gradients, 2 runs (4 atoms): 5 s (6,912 k-points) and 9 s (16,000 k-points) on 4 vCPUs (AMD EPYC)."]}}